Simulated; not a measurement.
{"formula": "Rb3LaY2S6", "space_group": "C2/m", "property": "electric field gradients and quadrupole couplings", "method": {"name": "r²SCAN+rVV10", "program": "dft", "known_error": "In our tests on 74 crystals, 83 quadrupole couplings of various elements lay typically 10% from the measured ones, and within 25% four times in five, though small ones can be far off."}, "notes": ["The gradients are for atoms at rest. Vzz is the tensor's principal value of largest size. A coupling is the size of eQVzz/h, for the isotope's tabulated quadrupole moment Q (Stone, IAEA, INDC(NDS)-0833, 2021). A site's number counts its element's sites in the structure's order.", "The remaining notes are on the crystal's structure and ground state.", "The gap in r²SCAN+rVV10 is typically 20 to 30% too narrow, by our tests."], "structure": {"cell": {"a": 7.153, "b": 12.389, "c": 7.976, "beta": 107.42}, "sites": [["Rb", "2a", 0, 0, 0], ["Rb", "4g", 0, 0.3355, 0], ["La", "2d", 0, 0.5, 0.5], ["Y", "4h", 0, 0.1668, 0.5], ["S", "4i", 0.2196, 0, 0.6957], ["S", "8j", 0.2384, 0.3271, 0.6963]], "relaxed_in": "r²SCAN+rVV10", "starting_structure": "a calculated one from the Alexandria database"}, "values": {"sites": {"Rb1": {"Vzz_1e21_V_per_m2": -6.35, "asymmetry": 0.04, "isotope": "87Rb", "quadrupole_coupling_size_MHz": 20.5, "highest_NQR_line_MHz": 10.3}, "Rb2": {"Vzz_1e21_V_per_m2": -6.15, "asymmetry": 0.02, "isotope": "87Rb", "quadrupole_coupling_size_MHz": 19.9, "highest_NQR_line_MHz": 9.93}, "La": {"Vzz_1e21_V_per_m2": 7.25, "asymmetry": 0.02, "Vzz_axis": "at 59° to its shortest bond (to S)", "isotope": "139La", "quadrupole_coupling_size_MHz": 36.1, "highest_NQR_line_MHz": 7.73}, "Y": {"Vzz_1e21_V_per_m2": 2.05, "asymmetry": 0.02}, "S1": {"Vzz_1e21_V_per_m2": -1.1, "asymmetry": 0.28, "isotope": "33S", "quadrupole_coupling_size_MHz": 1.84, "highest_NQR_line_MHz": 0.932}, "S2": {"Vzz_1e21_V_per_m2": -1.09, "asymmetry": 0.26, "isotope": "33S", "quadrupole_coupling_size_MHz": 1.83, "highest_NQR_line_MHz": 0.923}}}, "ground_state": {"method": "r²SCAN+rVV10", "program": "dft", "energy_above_hull_meV_per_atom": 7, "magnetic_order": "none"}, "run_times": {"this_property": ["r²SCAN+rVV10 single point with electric field gradients (12 atoms, 108 k-points): 9 s on 16 vCPUs (Intel Xeon)."]}}